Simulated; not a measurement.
{"title": "Zr dissolved in NbAl₃", "series": ["Guests in NbAl₃, on the Al site", "Guests in NbAl₃, on the Nb site", "Zr in intermetallic compounds, on a host atom's site"], "method": "Plane-wave PAW DFT in our DFT code, in a neutral periodic cell of the ideal crystal, of fixed size, at 0 K, with no zero-point energy or spin–orbit coupling. The learned potential PET-OMat-S 1.0 proposed starting structures, and gives none of the values. r²SCAN relaxed them with quicker settings: a 2×2×2 k-mesh, a smearing of 0.2 eV, coarser grids, larger cores for a host's late metals, and plane waves that fade out around 390 eV. r²SCAN's energies are single points at those structures, on a 6×6×5 mesh (interpolated from a coarser one) with that cutoff at 390 eV and a search for lower electronic and magnetic states, and are extrapolated from a smearing of 0.1 eV to none. PBEsol, RPBE and optB86b-vdW gave single points on the coarse mesh, with spin only where r²SCAN has moments and with those structures stretched to each one's own lattice, and take r²SCAN's correction for the mesh.", "definitions": "A solution energy is that of putting one guest atom in the crystal, and is positive where that costs energy. The guest comes from hexagonal close-packed Zr. A removed host atom goes to a reservoir at either of two limits. Each is where the host meets that pure element (body-centred cubic Nb; face-centred cubic Al) or, if that comes first, where the other element's vacancies cost nothing. Each method has its own limits, which are named as in r²SCAN. These are outer bounds, which ignore antisites, the host's other compounds and any that the guest would form. A relaxation volume is by how much the defect would swell the crystal at a fixed shape (which the bulk modulus also assumes), from the cell's pressure. The strain energy is roughly what that swelling would take off the solution energy, and hasn't been taken off. A route's highest saddle includes the making of any vacancy, and so is its activation energy in equilibrium, along its easiest direction. Routes and sites that aren't listed aren't compared, and may be lower.", "known_errors": "These solution energies haven't been checked against measurements. In compounds, activation energies were on average 51% off the measured ones, and 9 of 10 were too high. That misses our mark for the values. In tests, a final mesh 1.6 times as dense moved 9 solution energies by 0.03 eV on average (0.9% of their size, and 0.06 eV at most). Cells of twice the size moved 15 solution energies by 0.05 eV on average (1.4% of their size, and 0.19 eV at most). VASP in our DFT code's place moved 9 solution energies by 0.01 eV on average (0.3% of their size, and 0.03 eV at most).", "host": {"name": "NbAl₃", "structure": "TiAl₃ type", "space_group": "I4/mmm (139)", "r²SCAN lattice constants, Å": [3.835, 3.835, 8.579], "r²SCAN bulk modulus, GPa": 136, "supercell": "108 sites, at least 11.5 Å from their images", "formation energy, eV per atom": {"r²SCAN": -0.48, "PBEsol": -0.42, "RPBE": -0.42, "optB86b-vdW": -0.42}, "r²SCAN mean Bader charges, e": {"Nb": -0.58, "Al": 0.19}, "r²SCAN chemical potentials, in eV from the pure elements'": {"Nb-rich": {"Nb": 0.0, "Al": -0.64}, "Al-rich": {"Nb": -1.93, "Al": 0.0}}}, "sites": {"on the Nb site": {"solution energy, eV": {"against pure Nb": {"r²SCAN": 0.15, "PBEsol": -0.04, "RPBE": 0.02, "optB86b-vdW": -0.04}, "Nb-rich": {"r²SCAN": 0.15, "PBEsol": -0.04, "RPBE": 0.02, "optB86b-vdW": -0.04}, "Al-rich": {"r²SCAN": -1.77, "PBEsol": -1.73, "RPBE": -1.65, "optB86b-vdW": -1.72}}, "agreement": "r²SCAN, PBEsol, RPBE and optB86b-vdW put its value against pure Nb from -0.04 to 0.15 eV, a spread of 127% of r²SCAN's value, and differ on its sign.", "in r²SCAN": {"guest's nearest atoms' distances, Å": {"Al": [2.74, 2.74, 2.74, 2.74, 2.89, 2.89, 2.89, 2.89, 2.9, 2.9, 2.9, 2.9]}, "guest's Bader charge, e": 0.61, "guest's Bader volume, Å³": 16.4, "guest's moment, μB": 0.0, "relaxation volume, Å³": 6.3, "those distances in the perfect crystal, Å": {"Al": [2.71, 2.71, 2.71, 2.71, 2.88, 2.88, 2.88, 2.88, 2.88, 2.88, 2.88, 2.88]}, "guest's distance from the site, Å": 0.0, "largest move of a host atom, Å": 0.03, "strain energy of the fixed cell, eV": 0.01, "atoms around the guest (x y z from it, Å)": "Al -1.94 -1.94 0.00; Al 1.94 1.94 0.00; Al 1.94 -1.94 0.00; Al -1.94 1.94 0.00; Al -1.93 0.00 2.16; Al 0.00 -1.93 2.16; Al 1.93 0.00 2.16; Al 0.00 -1.93 -2.16; Al 0.00 1.93 2.16; Al -1.93 0.00 -2.16; Al 1.93 0.00 -2.16; Al 0.00 1.93 -2.16"}}, "on the Al site": {"solution energy, eV": {"against pure Al": {"r²SCAN": 0.97, "PBEsol": 0.87, "RPBE": 0.86, "optB86b-vdW": 0.86}, "Nb-rich": {"r²SCAN": 0.33, "PBEsol": 0.31, "RPBE": 0.31, "optB86b-vdW": 0.3}, "Al-rich": {"r²SCAN": 0.97, "PBEsol": 0.87, "RPBE": 0.86, "optB86b-vdW": 0.86}}, "agreement": "r²SCAN, PBEsol, RPBE and optB86b-vdW put its value against pure Al from 0.86 to 0.97 eV, a spread of 11% of r²SCAN's value.", "in r²SCAN": {"guest's nearest atoms' distances, Å": {"Nb": [2.83, 2.83, 2.83, 2.83], "Al": [2.91, 2.91, 2.91, 2.91, 2.91, 2.91, 2.91, 2.91]}, "guest's Bader charge, e": 0.93, "guest's Bader volume, Å³": 15.1, "guest's moment, μB": 0.0, "relaxation volume, Å³": 10.0, "those distances in the perfect crystal, Å": {"Nb": [2.71, 2.71, 2.71, 2.71], "Al": [2.88, 2.88, 2.88, 2.88, 2.88, 2.88, 2.88, 2.88]}, "guest's distance from the site, Å": 0.0, "largest move of a host atom, Å": 0.11, "strain energy of the fixed cell, eV": 0.02, "atoms around the guest (x y z from it, Å)": "Nb -2.00 2.00 0.00; Nb 2.00 -2.00 0.00; Nb -2.00 -2.00 0.00; Nb 2.00 2.00 0.00; Al -1.97 0.00 -2.14; Al 1.97 0.00 -2.14; Al -1.97 0.00 2.14; Al 0.00 1.97 2.14; Al 1.97 0.00 2.14; Al 0.00 -1.97 -2.14; Al 0.00 -1.97 2.14; Al 0.00 1.97 -2.14", "each Wyckoff site's energy over the lowest, with the quicker settings, eV": [["2b", 0.0], ["4d", 0.78]]}}}, "compared": {"Nb-rich": {"lowest of these sites": {"r²SCAN": "Nb site", "PBEsol": "Nb site", "RPBE": "Nb site", "optB86b-vdW": "Nb site"}, "each route's highest saddle over the guest on its lowest site, eV": {"by Al vacancies": {"r²SCAN": 3.25, "PBEsol": 3.24, "RPBE": 2.92, "optB86b-vdW": 3.08}}}, "Al-rich": {"lowest of these sites": {"r²SCAN": "Nb site", "PBEsol": "Nb site", "RPBE": "Nb site", "optB86b-vdW": "Nb site"}, "each route's highest saddle over the guest on its lowest site, eV": {"by Al vacancies": {"r²SCAN": 6.46, "PBEsol": 6.07, "RPBE": 5.71, "optB86b-vdW": 5.88}}}}, "run_times": ["r²SCAN relaxation of the perfect supercell, in our DFT code (108 atoms): 38 s on 16 vCPUs (AMD EPYC).", "r²SCAN single points at the full cutoff, on the fine mesh with a search for lower electronic states, and on the coarse mesh, in our DFT code, 3 runs (108 atoms): 24 to 34 s each on one H100.", "single points in PBEsol, RPBE, optB86b-vdW, in our DFT code, 3 runs (108 atoms): 9 to 14 s each on one H100.", "relaxations of a reference crystal or molecule in each functional, in our DFT code, 8 runs (1 to 4 atoms): 5 to 50 s each on 8 vCPUs (AMD EPYC, Intel Xeon).", "a search for single sites' forms with the learned potential PET-OMat-S 1.0, which only proposes structures, 2 runs (108 atoms): 32 to 67 s each on 4 vCPUs (AMD EPYC).", "r²SCAN relaxations of one site, in our DFT code, 2 runs (108 atoms): 41 to 109 s each on 8 vCPUs (AMD EPYC 9755)."]}